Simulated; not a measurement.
{"formula": "Y2NiIrZn", "space_group": "Imm2", "property": "plasma frequency and Fermi velocity", "method": {"name": "r²SCAN", "program": "The DFT code and BoltzTraP2 26.3.1", "known_error": "In our tests on 28 metals, its plasma frequencies missed the measured ones by 13% in the median and were mostly too high, most of all in the magnets Fe and FeSn, at 1.7 and 2.6 times the measured."}, "notes": ["BoltzTraP2 interpolated the bands from 7009 irreducible k-points. The sums over the Fermi surface are at 300 K, without spin–orbit coupling. The plasma frequency is Drude's, unscreened. All electrons are taken to have one mean free path λ, which isn't calculated. Correlations that make electrons heavier are left out."], "values": {"plasma_frequency_eV": 3.25, "rms_fermi_velocity_1e5_m_per_s": 3.72, "resistivity_times_mean_free_path_1e-16_ohm_m2": 19.7, "lowest_plasma_frequency_eV": 2.35, "highest_plasma_frequency_eV": 4.43, "resistivity_times_mean_free_path_along_best_axis_1e-16_ohm_m2": 12.2, "resistivity_times_mean_free_path_along_worst_axis_1e-16_ohm_m2": 30.8}, "structure": {"cell": {"a": 4.163, "b": 8.258, "c": 5.575}, "sites": [["Y", "4d", 0, 0.2976, 0], ["Ni", "2a", 0, 0, 0.2537], ["Ir", "2a", 0, 0, 0.7155], ["Zn", "2b", 0, 0.5, 0.5033]], "relaxed_in": "r²SCAN", "starting_structure": "a calculated one from the Open Quantum Materials Database"}, "ground_state": {"method": "r²SCAN", "program": "dft", "energy_above_hull_meV_per_atom": 0, "magnetic_order": "none"}, "notes_on_the_results": {"notes": ["The plasma frequency is 4.43 eV along a, 2.56 along b and 2.35 along c, with a root mean square of 3.25. On their own k-mesh, these sums have 0.56 states per eV and atom at the Fermi level.", "The resistivity times λ is 12.2 × 10⁻¹⁶ Ω m² along a, 26.0 along b and 30.8 along c, with a harmonic mean of 19.7."]}, "run_times": {"this_property": ["r²SCAN single point with band energies, 6 runs (5 atoms, 576 k-points): from 17 s (bands at 152 k-points) to 28 s (bands at 320 k-points) on 4 vCPUs (AMD EPYC), summing to 2.5 min.", "r²SCAN single point with band energies, 5 runs (5 atoms, 576 k-points): from 17 s (bands at 1,024 k-points) to 30 s (bands at 2,325 k-points) on 16 vCPUs (AMD EPYC), summing to 2.0 min.", "BoltzTraP2, band interpolation and Boltzmann transport, 4 runs (5 atoms, 5 bands): from 4 s (152 irreducible k-points) to 27 s (2,325 irreducible k-points) on 4 vCPUs (Intel Xeon), summing to 44 s.", "BoltzTraP2, band interpolation and Boltzmann transport (5 atoms, 5 bands, 7,009 irreducible k-points): 4.2 min on 32 vCPUs (AMD EPYC).", "Together these used 3.0 vCPU-hours."]}}